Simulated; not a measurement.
{"material": "amorphous SiO₂", "defect": "I in place of O", "method": "These results are calculated by density functional theory, in the hybrid HSE06 unless a key names another functional. The film is modelled by 6 periodic cells, with no surface, which were chosen from 12 for a low energy, a wide gap and few dangling bonds. First the learned potential PET-MAD-S 1.6 quenched them from the melt at about 80 K/ps, with springs to keep hot anions from pairing. r²SCAN then aged each by keeping whichever of over 100 local disturbances lowered it, and r²SCAN+rVV10 relaxed it to zero stress. Plain r²SCAN then relaxed its atoms once more. Each site is a random O atom of a cell. The film only relaxes about the defect, and isn't melted or annealed with it, so an impurity that was there during growth may be bonded otherwise. Our plane-wave PAW DFT code relaxed each charge at fixed volume and spin, first in r²SCAN (500 eV) from distorted starts and from the neighbouring charges' structures, and then in HSE06 (450 eV) from the best of those, at the k-point (¼, ¼, ¼), with Γ too for the band edges. Spin–orbit coupling and zero-point motion are left out. Charged cells have Kumagai and Oba's correction, and vertical levels that of Gake et al., both in our own code, with the film's dielectric constants from perturbation theory in r²SCAN, at Γ in one to three of its cells. A carrier that is trapped away from the defect gets a point charge of its own, even in a neutral cell. Where such a neutral has one pair and no spin, the defect's point charge is shifted by the dipole of the ions' moves. With a distant carrier the correction is rough, and can be off by more than the error stated below.", "known_error": "In our tests, mostly on vacancies, H and main-group guests in oxides and nitrides, a site's thermodynamic level in HSE06 moved by 0.05 eV in VASP at the same structures (root mean square), by 0.2 in a cell four times as large, and by 0.2 with 60% more starts, which moved a mean of six sites by 0.1. Most hardly moved, and a few by 1 eV or more. Those starts moved HSE06's vertical levels by 0.4 eV, and formation energies in both HSE06 and r²SCAN by 0.2, apart from two sites in Si₃N₄. Where we compared them, HSE06's gaps of such cells lay from about 1.5 eV under measured ones (SiO₂ and AlN) to about 1 over (Nb₂O₅), so whether a level near an edge is in a real film's gap isn't settled.", "check_against_measurements": "In HSE06, eleven vertical levels in amorphous oxides were 0.9 eV from measured absorption, photoemission and detrapping energies (root mean square), which misses our bar of 0.6, though an absorption also has the attraction that these leave out. The error in a change was 1.2 eV, against 2.1 for predicting none. HSE06's thermodynamic levels in two silicate glasses failed against redox potentials in melts: under 80% of pairs were in order, and changes were worse than predicting none. A melt compensates each charge and these cells don't, and the errors follow the defect's charge, by about 1 eV for each unit.", "warnings": ["Some of these results are doubtful; see the notes after them."], "definitions": "A level is the Fermi level at which two relaxed charges are equal in energy, whatever barrier lies between them. A vertical level keeps the atoms of its first charge, and has no attraction between electron and hole. Each method's edges are its own highest filled and lowest empty levels of the same cell with nothing added. They can be tail states, and they and the film's own traps can lie on the miscoordinated atoms that a fast quench leaves. U is the level at which a charge gains an electron less that at which it loses one. It is given only at sites where every carrier is on or beside the defect, so its mean needn't be the difference of the mean levels. A carrier counts as spread if under about half of it lies in a sphere of 15 atoms' volume. So small a cell can't hold a shallow, hydrogen-like state. A state with no unpaired electron is spin-restricted. Each method has its own state of each charge, which is the lowest that it found before any correction, except that one with a spread carrier has to be 0.7 eV lower to count, and one with a carrier trapped elsewhere 0.5 eV. Charges that weren't tried can be lower, as the film itself can trap further carriers. A bond is any contact within 0.45 Å of the covalent radii's sum that no third atom bridges at over 80°. But two cations, or two anions, that have two N or O neighbours in common count as bonded only if they share a filled orbital near the gap. Formation energies have the Fermi level at the method's own valence edge, and exchange atoms with solid I₂ and O₂ molecules. They leave out what the glass itself gained, where undoing the defect shows a gain. An atom's spin or share is that in its Voronoi cell. Where a state lists contacts between the film's cations, two that have an N or O neighbour in common appear only if they share a filled orbital near the gap. A real bond can be missing from that list.", "charges_tried": ["+1", "0", "−1"], "site": "1 of 6", "place_angstrom": [0.95, 3.55, 8.92], "bonds_of_the_O_that_was_there_in_r2scan": "Si at 1.62, Si at 1.63 Å", "the_host_cells_atoms_by_number_of_bonds_in_r2scan": {"O": {"2": 72}, "Si": {"4": 36}}, "structure_before_relaxing_made_from_the_r2scan_host": {"lattice_angstrom": [[11.376, -0.183, 0.083], [-0.183, 11.779, 0.377], [0.083, 0.377, 11.96]], "positions_angstrom": {"O1": [1.97, 9.82, 11.91], "O2": [2.3, 9.64, 4.19], "O3": [10.48, 2.21, 10.49], "O4": [1.3, 4.61, 3.98], "O5": [5.87, 3.27, 6.01], "O6": [4.55, 8.43, 3.78], "O7": [4.61, 11.02, 4.01], "O8": [11.03, 9.3, 10.87], "O9": [1.16, 7.24, 3.78], "O10": [1.61, 10.75, 9.49], "O11": [3.93, 6.27, 11.7], "O12": [4.97, 10.13, 6.44], "O13": [10.45, 5.49, 7.13], "O14": [9.49, 6.19, 12.12], "O15": [6.29, 6.56, 4.25], "O16": [8.74, 8.62, 4.32], "O17": [3.85, 6.69, 9.14], "O18": [0.23, 9.35, 2.57], "O19": [5.28, 1.68, 1.22], "O20": [6.49, 10.69, 10.13], "O21": [9.2, 9.83, 6.56], "O22": [8.81, 4.47, 2.39], "O23": [4.32, 10.02, 8.95], "O24": [0.41, 2.1, 4.07], "O25": [6.4, 5.69, 6.76], "O26": [2.71, 11.08, 7.15], "O27": [5.01, 6.68, 1.91], "O28": [6.47, 3.86, 8.61], "O29": [10.86, 10.85, 0.69], "O30": [0.01, 9.15, 5.22], "O31": [6.12, 5.9, 10.27], "O32": [1.33, 6.48, 8.06], "O33": [1.57, 1.25, 7.79], "O34": [4.58, 4.18, 1.63], "O35": [8.68, 10.7, 11.4], "O36": [2.53, 0.57, 12.23], "O37": [7.26, 2.81, 3.79], "O38": [0.4, 1.68, 1.44], "O39": [8.39, 0.94, 9.36], "O40": [8.34, 3.88, 6.79], "O41": [9.13, 7.06, 2.36], "O42": [0.98, 3.34, 6.29], "O43": [11.14, 4.56, 11.08], "O44": [3.51, 9.99, 1.9], "O45": [5.22, 8.38, 10.73], "O46": [10.27, 3.97, 5.01], "O47": [10.62, 11.44, 3.35], "O48": [2.98, 8.46, 7.41], "O49": [6.85, 8.41, 2.46], "O50": [8.49, 4.7, 10.19], "O51": [8.59, 6.02, 5.35], "O52": [1.84, 8.19, 9.87], "O53": [10.85, 8.11, 7.69], "O54": [10.34, 6.46, 9.56], "O55": [6.0, 0.86, 5.24], "O56": [10.48, 1.89, 7.87], "O57": [2.49, 5.82, 1.98], "O58": [6.36, 3.37, 11.1], "O59": [7.77, 2.43, 1.17], "O60": [2.82, 2.29, 1.79], "O61": [9.56, 1.97, 2.91], "O62": [0.11, 10.85, 7.28], "O63": [9.08, 9.69, 2.03], "O64": [10.58, 11.65, 9.97], "O65": [7.04, 0.82, 11.59], "O66": [11.23, 5.51, 2.11], "O67": [4.67, 2.54, 3.69], "O68": [4.29, 10.86, 11.42], "O69": [7.08, 10.49, 5.05], "O70": [1.66, 2.88, 11.32], "O71": [7.17, 8.11, 6.27], "Si72": [8.43, 8.43, 2.76], "Si73": [10.99, 1.27, 2.9], "Si74": [2.52, 7.44, 8.6], "Si75": [9.83, 5.47, 10.72], "Si76": [10.29, 10.69, 11.25], "Si77": [1.83, 1.63, 0.7], "Si78": [5.08, 9.95, 10.34], "Si79": [6.75, 4.14, 7.05], "Si80": [5.96, 2.37, 4.67], "Si81": [9.43, 4.84, 6.08], "Si82": [3.73, 9.78, 3.46], "Si83": [5.6, 11.08, 5.29], "Si84": [8.33, 2.94, 2.59], "Si85": [7.11, 6.62, 5.65], "Si86": [11.09, 6.58, 8.14], "Si87": [2.96, 10.51, 0.49], "Si88": [1.41, 11.43, 8.04], "Si89": [4.35, 2.66, 2.11], "Si90": [10.75, 9.39, 6.72], "Si91": [0.4, 3.38, 10.44], "Si92": [3.75, 9.9, 7.46], "Si93": [4.8, 6.82, 10.46], "Si94": [0.4, 3.55, 4.8], "Si95": [1.25, 9.54, 10.5], "Si96": [0.92, 8.83, 3.95], "Si97": [9.98, 1.26, 9.28], "Si98": [6.57, 1.88, 0.26], "Si99": [9.66, 5.68, 1.75], "Si100": [1.19, 5.85, 2.94], "Si101": [0.66, 2.57, 7.66], "Si102": [8.03, 9.31, 5.59], "Si103": [5.67, 7.51, 3.1], "Si104": [7.53, 11.69, 10.82], "Si105": [10.56, 10.31, 2.19], "Si106": [3.94, 5.63, 1.33], "Si107": [6.88, 4.48, 10.05], "I108": [0.95, 3.55, 8.92]}}, "gap_in_hse06_ev": 7.56, "gap_in_r2scan_ev": 6.42, "levels": [{"charges": "+1/0", "above_valence_edge_in_hse06_ev": 4.82, "below_conduction_edge_in_hse06_ev": 2.74, "above_valence_edge_in_r2scan_ev": 3.79, "notes_on_hse06": ["Here a carrier lies mainly on the film's atoms beyond the defect's first neighbours at charge 0, in a trap that the film has anyway or that the defect made."]}, {"charges": "0/−1", "above_valence_edge_in_hse06_ev": null, "below_conduction_edge_in_hse06_ev": null, "notes_on_hse06": ["Here there is no value, as our model of point charges can't reliably place the carriers of charge −1."]}], "vertical_levels": [{"from_charge": "+1", "to_charge": "0", "above_valence_edge_in_hse06_ev": 7.06, "below_conduction_edge_in_hse06_ev": 0.5}], "states_in_hse06": [{"charge": "+1", "unpaired_electrons": 0, "lowest_of_the_charges_tried_at_fermi_levels": "unknown, as one charge has no reliable energy", "formation_energy_in_r2scan_ev": 2.6, "correction_included_in_hse06_ev": 0.68, "bonds_of_the_added_I": "Si at 2.51, Si at 2.56 Å", "unpaired_electrons_tried_in_either_method": [0], "starts": {"HSE06": 1, "r²SCAN": 7}, "largest_force_ev_per_angstrom": 0.024, "relaxed_positions_of_atoms_that_moved_over_0.15_angstrom": {"O1": [2.04, 10.06, 11.77], "O2": [2.1, 9.65, 4.15], "O3": [10.53, 2.27, 10.72], "O4": [1.11, 4.52, 3.82], "O5": [6.32, 3.23, 5.98], "O6": [4.32, 8.39, 3.87], "O7": [4.46, 10.97, 4.13], "O9": [1.07, 7.22, 3.64], "O10": [1.51, 10.77, 9.27], "O11": [3.94, 6.44, 11.71], "O12": [5.11, 10.27, 6.59], "O13": [10.55, 5.79, 6.93], "O14": [9.4, 6.4, 12.02], "O15": [6.05, 6.51, 4.41], "O18": [-0.07, 9.42, 2.7], "O20": [6.53, 10.76, 9.94], "O22": [8.67, 4.44, 2.12], "O23": [4.2, 10.21, 9.02], "O24": [0.15, 1.99, 4.37], "O26": [2.69, 10.96, 6.96], "O27": [4.82, 6.55, 2.1], "O29": [10.67, 10.87, 0.81], "O30": [-0.09, 8.91, 5.29], "O33": [1.61, 1.2, 7.41], "O34": [4.42, 4.12, 1.39], "O36": [2.82, 0.7, 12.2], "O37": [7.73, 2.55, 3.77], "O38": [0.89, 0.83, 2.12], "O39": [8.53, 1.03, 9.4], "O40": [8.53, 4.1, 7.09], "O41": [8.88, 7.0, 2.35], "O42": [0.92, 3.51, 6.27], "O43": [11.05, 4.65, 11.33], "O45": [5.33, 8.4, 10.54], "O47": [10.0, 11.48, 3.44], "O48": [3.19, 8.46, 7.43], "O49": [6.62, 8.35, 2.58], "O51": [8.43, 6.01, 5.35], "O53": [10.85, 8.27, 7.87], "O54": [10.44, 6.34, 9.5], "O55": [6.05, 0.89, 5.1], "O56": [10.67, 2.11, 8.14], "O57": [2.31, 5.71, 1.84], "O59": [7.96, 2.13, 1.15], "O60": [3.05, 2.11, 2.2], "O61": [10.09, 2.28, 2.46], "O62": [0.03, 10.91, 7.05], "O63": [8.81, 9.63, 1.98], "O64": [10.71, 11.77, 10.14], "O66": [11.06, 5.56, 2.03], "O67": [5.14, 2.88, 3.62], "O68": [4.51, 10.79, 11.54], "O70": [1.35, 2.93, 12.23], "Si72": [8.21, 8.38, 2.77], "Si73": [11.0, 1.11, 3.09], "Si77": [2.03, 1.42, 1.18], "Si79": [6.9, 4.15, 7.16], "Si80": [6.33, 2.39, 4.6], "Si81": [9.43, 5.0, 6.1], "Si82": [3.57, 9.77, 3.52], "Si84": [8.58, 2.86, 2.43], "Si85": [6.96, 6.6, 5.73], "Si87": [3.1, 10.57, 0.49], "Si88": [1.38, 11.36, 7.79], "Si89": [4.53, 2.71, 2.14], "Si91": [0.34, 3.41, 11.11], "Si94": [0.24, 3.57, 4.78], "Si96": [0.75, 8.78, 3.94], "Si97": [10.1, 1.35, 9.46], "Si99": [9.51, 5.74, 1.64], "Si100": [1.04, 5.82, 2.82], "Si101": [0.78, 2.53, 7.51], "Si103": [5.45, 7.44, 3.24], "Si105": [10.23, 10.33, 2.29], "I108": [2.12, 3.68, 9.3]}}, {"charge": "0", "unpaired_electrons": 1, "carriers": "some trapped elsewhere in the film", "lowest_of_the_charges_tried_at_fermi_levels": "unknown, as one charge has no reliable energy", "formation_energy_in_r2scan_ev": 6.39, "correction_included_in_hse06_ev": 0.09, "bonds_of_the_added_I": "Si at 2.40 Å", "atoms_with_most_spin": [{"atom": "Si91", "spin": 0.64, "from_the_added_atom_angstrom": 4.1, "bonds": "O at 1.62, O at 1.63, O at 1.63 Å"}], "other_minima": [{"uncorrected_energy_over_this_in_hse06_ev": 0.49, "unpaired_electrons": 1}], "unpaired_electrons_tried_in_either_method": [1], "starts": {"HSE06": 3, "r²SCAN": 20}, "largest_force_ev_per_angstrom": 0.034, "relaxed_positions_of_atoms_that_moved_over_0.15_angstrom": {"O1": [2.1, 10.07, 11.73], "O2": [2.27, 9.39, 4.17], "O3": [10.0, 2.21, 11.06], "O4": [1.17, 4.41, 3.89], "O6": [4.74, 8.6, 3.84], "O7": [4.4, 11.07, 4.17], "O8": [11.09, 9.48, 10.93], "O9": [1.15, 7.07, 3.53], "O10": [1.47, 10.73, 9.21], "O11": [4.01, 6.41, 11.72], "O12": [5.07, 10.18, 6.57], "O16": [8.55, 8.49, 4.23], "O20": [6.59, 10.77, 9.96], "O21": [9.17, 9.79, 6.36], "O23": [4.24, 10.21, 9.05], "O24": [0.21, 1.93, 4.48], "O27": [4.65, 6.71, 2.15], "O29": [10.79, 10.95, 0.88], "O30": [-0.07, 8.77, 5.14], "O33": [1.3, 1.17, 7.38], "O34": [4.74, 4.23, 1.51], "O35": [8.76, 10.8, 11.31], "O36": [2.81, 0.69, 12.23], "O37": [7.55, 2.58, 3.87], "O38": [0.91, 1.03, 2.13], "O39": [8.6, 0.99, 9.23], "O40": [8.36, 3.93, 6.94], "O42": [0.94, 3.54, 6.39], "O43": [11.08, 4.49, 10.85], "O45": [5.35, 8.44, 10.62], "O47": [10.24, 11.32, 3.56], "O49": [6.82, 8.11, 2.27], "O50": [8.5, 4.81, 9.98], "O56": [10.85, 2.46, 8.52], "O57": [2.39, 5.46, 1.82], "O58": [6.55, 3.49, 11.18], "O59": [7.86, 2.19, 1.25], "O60": [2.97, 2.41, 1.83], "O61": [9.91, 2.07, 2.72], "O62": [0.15, 10.75, 6.89], "O63": [9.01, 9.56, 1.97], "O64": [10.83, 11.97, 10.26], "O65": [7.08, 0.89, 11.38], "O66": [11.18, 5.29, 1.98], "O67": [4.95, 2.62, 3.59], "O68": [4.55, 10.85, 11.56], "O69": [6.99, 10.44, 4.93], "O70": [1.17, 2.74, 11.88], "Si72": [8.38, 8.26, 2.66], "Si73": [11.04, 1.05, 3.21], "Si76": [10.37, 10.87, 11.36], "Si77": [1.93, 1.5, 1.0], "Si80": [6.14, 2.34, 4.65], "Si84": [8.49, 2.82, 2.58], "Si87": [3.13, 10.59, 0.49], "Si88": [1.35, 11.38, 7.75], "Si89": [4.52, 2.72, 2.04], "Si90": [10.7, 9.28, 6.54], "Si91": [-0.32, 3.38, 11.75], "Si94": [0.3, 3.51, 4.91], "Si95": [1.28, 9.67, 10.41], "Si96": [0.89, 8.63, 3.85], "Si97": [10.11, 1.51, 9.6], "Si99": [9.62, 5.56, 1.67], "Si100": [1.13, 5.62, 2.8], "Si101": [0.95, 2.67, 7.74], "Si104": [7.64, 11.77, 10.65], "Si105": [10.42, 10.27, 2.31], "I108": [2.79, 3.48, 9.05]}}, {"charge": "−1", "unpaired_electrons": 0, "carriers": "some trapped elsewhere in the film", "lowest_of_the_charges_tried_at_fermi_levels": "unknown, as one charge has no reliable energy", "bonds_of_the_added_I": "Si at 2.41 Å", "shortest_new_or_shortened_unbridged_contacts_between_the_films_cations": ["Si73–Si91 at 2.50 Å"], "trapped_pairs": [{"what": "a pair of electrons", "mainly_on": [{"atom": "Si91", "share": 0.29, "from_the_added_atom_angstrom": 4.5, "bonds": "O at 1.65, O at 1.65, O at 1.65, Si at 2.50 Å"}, {"atom": "Si73", "share": 0.17, "from_the_added_atom_angstrom": 6.6, "bonds": "O at 1.68, O at 1.69, O at 1.69, O at 1.78, Si at 2.50 Å"}, {"atom": "O61", "share": 0.12, "from_the_added_atom_angstrom": 7.4, "bonds": "Si at 1.56, Si at 1.69 Å"}]}], "unpaired_electrons_tried_in_either_method": [0, 2], "starts": {"HSE06": 1, "r²SCAN": 20}, "largest_force_ev_per_angstrom": 0.035, "relaxed_positions_of_atoms_that_moved_over_0.15_angstrom": {"O3": [9.96, 1.96, 11.09], "O4": [1.28, 4.81, 4.05], "O6": [4.57, 8.4, 3.95], "O9": [1.18, 7.38, 3.52], "O10": [1.68, 10.92, 9.57], "O11": [4.01, 6.42, 11.72], "O12": [4.99, 10.28, 6.51], "O13": [10.46, 5.21, 7.28], "O18": [0.09, 9.65, 2.82], "O20": [6.53, 10.76, 9.97], "O22": [8.67, 4.52, 2.26], "O24": [0.37, 2.37, 3.7], "O27": [4.92, 6.64, 2.08], "O30": [0.03, 8.86, 5.37], "O33": [1.06, 0.99, 7.33], "O35": [8.72, 10.69, 11.24], "O36": [2.89, 0.45, 12.17], "O37": [7.07, 2.99, 3.71], "O38": [0.92, 0.69, 2.01], "O40": [8.27, 3.84, 6.65], "O42": [0.75, 3.26, 6.16], "O43": [10.78, 4.21, 11.66], "O44": [3.51, 9.77, 1.97], "O45": [5.46, 8.31, 10.53], "O46": [10.23, 4.17, 4.9], "O47": [9.91, 11.69, 3.08], "O51": [8.66, 6.17, 5.58], "O52": [1.83, 8.29, 9.72], "O53": [10.5, 7.76, 7.76], "O54": [10.69, 6.03, 9.75], "O56": [10.71, 2.4, 8.48], "O60": [2.87, 2.29, 1.62], "O61": [9.45, 2.15, 3.19], "O62": [0.16, 10.29, 7.57], "O63": [9.06, 9.58, 1.88], "O64": [10.69, 11.83, 10.04], "O68": [4.51, 10.57, 11.56], "O69": [7.1, 10.61, 5.15], "O70": [1.13, 2.4, 11.73], "Si73": [10.85, 1.42, 2.58], "Si75": [9.85, 5.28, 10.91], "Si77": [1.91, 1.23, 0.89], "Si78": [5.21, 9.89, 10.28], "Si80": [5.84, 2.48, 4.62], "Si86": [11.11, 6.34, 8.22], "Si87": [3.12, 10.33, 0.52], "Si88": [1.32, 11.28, 8.04], "Si90": [10.67, 9.06, 6.83], "Si91": [-0.41, 2.84, 12.11], "Si94": [0.31, 3.64, 4.65], "Si97": [10.01, 1.42, 9.58], "Si105": [10.4, 10.46, 2.18], "I108": [2.62, 3.41, 8.84]}}], "notes_on_the_results": {"warnings": ["HSE06 often shares a hole between two O in silica, as at five of our six sites of Al there, where spin resonance finds it on one."]}}